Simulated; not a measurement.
{"material": "amorphous Al₈₀La₂₀ oxide", "family": "amorphous high-κ oxides", "design": {"base": "Al", "second": "La", "second_percent": 20, "third": null, "third_percent": 0, "fourth": null, "fourth_percent": 0, "nitrogen": 0}, "nominal_atomic_percent": {"Al": 32.0, "La": 8.0, "O": 60.0}, "method": "One cell of this glass, which learned potentials quenched from the melt and DFT then relaxed. One cell's values scatter about the glass's. Springs kept the hot anions from pairing. So fast a quench leaves more disorder than a real glass has, and the composition may really crystallise or unmix. VASP then calculated the cells in r²SCAN+rVV10 at one k-point, without spin. A cell counts as relaxed if no force is over 0.15 eV/Å. A learned potential proposes how the ions follow a strain or a field, and directions in which it slides are pinned. That can leave one cell's modulus a fifth too high. The moduli are Voigt's averages, an upper bound. Neighbours are counted within 1.32 times the cation's usual distance to its three nearest anions, and their means are over the cations. The mean bond length averages each kind of bond's median. The formation energy is from the elements' crystals and molecules, whose runs had their own cutoff and k-meshes, with no correction. ε∞ and the Born charges are plain r²SCAN's. The spectrum is VASP's r²SCAN+U, with a U of 3 eV on La's 4f shell, in Dudarev's form. It is of independent electrons on a 2×2×2 mesh, with the empty bands raised by HSE06's shift from r²SCAN+U's levels. Tauc's line is fitted where α is 30,000 to 200,000 per cm, and no gap is given where it ends well below the cells' lowest transitions. The index is at 633 nm, from ε∞ in a finite field, with that spectrum's dispersion.", "check_against_measurements": {"summary": "Against measurements on dense films and bulk glasses of oxides and oxynitrides, this method's mean error, and its root-mean-square error in a change, were: density 1% low and 5% (45 cases); Young's modulus 18% low and 21% (29 cases); index 1% high and 3% (34 cases); dielectric constant κ 3% low and 37% (76 cases); Tauc gap 13% low and 23% (31 cases, and 1 with no value). Over amorphous materials of all sorts, they were 1% high and 2% for 50 bond lengths, and 1% high and 13% for 53 coordination numbers. No formation energy or thermal conductivity was compared. Those cases had no U on La, so the Tauc gap and the index with it haven't been compared with measurements.", "properties": {"density": {"bar": "met", "least_change_taken_as_resolved": "12%"}, "Young's modulus": {"bar": "missed, with an error in a change of 21% (23% among films), against a bar of 11% and 64% for predicting no change", "least_change_taken_as_resolved": "26%"}, "refractive index": {"bar": "missed, with an error in a change of 4.1% among films, against a bar of 3.5% and 19% for predicting no change", "least_change_taken_as_resolved": "7%"}, "dielectric constant κ": {"bar": "missed, with an error in a change of 37% (45% among films), against a bar of 15% and 90% for predicting no change", "least_change_taken_as_resolved": "57%"}, "Tauc gap": {"bar": "missed, with an error in a change of 23%, against a bar of 9% and 39% for predicting no change", "least_change_taken_as_resolved": "26%"}, "mean bond length": {"bar": "missed, with an error in a change of 2.7% among films, against a bar of 2% and 22% for predicting no change", "least_change_taken_as_resolved": "4%"}, "mean coordination number": {"bar": "missed, with an error in a change of 13% (15% among films), against a bar of 10% and 69% for predicting no change", "least_change_taken_as_resolved": "17%"}}}, "atoms_in_the_cell": {"Al": 32, "La": 8, "O": 60}, "density_g_per_cm3": 3.812, "youngs_modulus_gpa": 109.402, "mean_coordination": 4.875, "mean_bond_length_angstrom": 2.0, "formation_energy_ev_per_atom": -3.307, "static_dielectric_constant": 11.432, "refractive_index": 1.739, "tauc_gap_ev": 5.969, "bulk_modulus_gpa": 97.52, "shear_modulus_gpa": 41.66, "electronic_dielectric_constant": 2.968, "hse06_gap_between_levels_at_gamma_ev": 5.048, "failures": [], "structure_from_the_learned_potential": {"cubic_cell_side_angstrom": 10.855, "positions_angstrom": {"Al": [[0.037, 7.699, 5.225], [10.442, 1.585, 2.26], [10.642, 5.527, 8.888], [2.552, 6.018, 8.181], [10.656, 2.441, 10.183], [6.477, 10.441, 7.362], [6.662, 6.48, 3.193], [1.327, 4.823, 3.186], [6.107, 8.382, 0.594], [6.027, 1.936, 3.327], [2.915, 1.45, 3.488], [9.025, 9.807, 6.965], [7.977, 3.061, 0.658], [8.179, 2.34, 8.19], [5.899, 2.917, 9.359], [9.782, 5.948, 3.329], [8.527, 9.131, 10.028], [2.012, 1.643, 0.814], [2.427, 3.352, 5.883], [4.454, 8.161, 8.746], [0.61, 10.143, 0.481], [6.735, 8.207, 5.481], [10.541, 1.748, 7.239], [5.841, 2.343, 6.56], [1.025, 8.113, 2.84], [3.439, 0.976, 6.5], [1.495, 4.943, 0.167], [5.111, 10.321, 4.491], [8.884, 6.696, 6.647], [8.212, 6.227, 1.055], [10.393, 7.556, 0.29], [3.384, 9.557, 2.161]], "La": [[8.673, 3.351, 4.561], [6.877, 5.806, 9.015], [2.659, 2.987, 8.836], [1.259, 9.186, 7.892], [8.558, 9.968, 2.99], [4.545, 4.248, 1.562], [4.066, 10.803, 10.04], [3.45, 6.737, 5.029]], "O": [[5.129, 5.788, 3.553], [3.963, 6.945, 7.615], [8.625, 7.331, 10.402], [1.243, 3.195, 0.263], [7.498, 9.515, 0.551], [5.378, 4.317, 10.209], [4.05, 2.693, 6.618], [8.057, 9.722, 8.45], [4.823, 1.726, 8.813], [8.063, 5.399, 3.024], [8.061, 4.757, 0.175], [9.173, 2.759, 6.693], [0.91, 0.901, 10.402], [7.497, 9.738, 5.996], [2.959, 8.792, 9.418], [7.409, 7.906, 3.912], [2.338, 10.569, 1.111], [2.741, 8.231, 3.071], [0.766, 6.517, 3.606], [1.419, 1.795, 2.512], [7.156, 6.962, 6.633], [1.628, 7.988, 5.875], [0.927, 6.694, 8.21], [1.197, 2.553, 6.962], [10.506, 4.294, 3.155], [10.339, 9.194, 10.142], [0.83, 8.425, 1.144], [0.146, 3.856, 9.091], [4.774, 9.308, 1.168], [10.327, 10.769, 1.668], [9.113, 5.738, 8.058], [10.378, 0.016, 6.841], [5.662, 7.611, 9.913], [5.058, 0.36, 6.043], [2.692, 5.206, 9.761], [6.877, 2.791, 2.023], [0.118, 5.985, 10.631], [5.276, 9.613, 8.242], [9.597, 7.006, 1.863], [6.457, 2.656, 4.913], [2.652, 0.279, 7.86], [6.649, 3.561, 7.798], [9.804, 8.243, 6.647], [6.609, 6.913, 1.459], [10.602, 8.82, 3.883], [9.687, 6.241, 5.144], [3.682, 10.682, 3.5], [2.481, 1.553, 5.13], [6.382, 0.199, 3.506], [9.639, 2.441, 0.859], [4.337, 2.387, 3.028], [7.453, 2.37, 9.949], [9.715, 1.669, 8.863], [2.4, 4.307, 4.411], [5.093, 8.649, 5.071], [9.331, 1.424, 3.588], [2.265, 5.116, 1.735], [2.611, 4.76, 7.0], [3.606, 2.093, 0.308], [7.083, 1.201, 7.361]]}}, "structure_relaxed_by_dft": {"cubic_cell_side_angstrom": 10.853, "positions_angstrom": {"Al": [[0.028, 7.695, 5.226], [10.434, 1.591, 2.26], [10.635, 5.528, 8.886], [2.546, 6.031, 8.177], [10.661, 2.443, 10.182], [6.487, 10.437, 7.372], [6.654, 6.485, 3.18], [1.323, 4.82, 3.189], [6.115, 8.385, 0.589], [6.018, 1.934, 3.322], [2.904, 1.437, 3.488], [9.026, 9.806, 6.964], [7.978, 3.06, 0.66], [8.19, 2.336, 8.184], [5.91, 2.9, 9.362], [9.776, 5.949, 3.328], [8.535, 9.134, 10.023], [2.016, 1.641, 0.813], [2.437, 3.359, 5.886], [4.452, 8.162, 8.744], [0.61, 10.143, 0.482], [6.729, 8.199, 5.479], [10.558, 1.755, 7.243], [5.839, 2.32, 6.569], [1.022, 8.111, 2.847], [3.431, 0.984, 6.51], [1.489, 4.946, 0.166], [5.099, 10.315, 4.505], [8.88, 6.684, 6.651], [8.219, 6.217, 1.058], [10.394, 7.56, 0.286], [3.388, 9.549, 2.158]], "La": [[8.659, 3.351, 4.563], [6.868, 5.796, 9.018], [2.689, 3.009, 8.847], [1.256, 9.187, 7.882], [8.545, 9.972, 2.984], [4.53, 4.253, 1.563], [4.047, 10.805, 10.022], [3.445, 6.723, 5.038]], "O": [[5.121, 5.79, 3.54], [3.96, 6.952, 7.61], [8.629, 7.336, 10.406], [1.257, 3.196, 0.262], [7.511, 9.509, 0.558], [5.367, 4.3, 10.202], [4.05, 2.701, 6.63], [8.053, 9.724, 8.448], [4.851, 1.706, 8.784], [8.057, 5.404, 3.004], [8.058, 4.753, 0.167], [9.187, 2.76, 6.688], [0.907, 0.9, 10.405], [7.496, 9.726, 5.998], [2.95, 8.772, 9.421], [7.396, 7.908, 3.903], [2.34, 10.575, 1.12], [2.742, 8.219, 3.065], [0.76, 6.513, 3.61], [1.412, 1.793, 2.513], [7.15, 6.941, 6.618], [1.622, 7.991, 5.87], [0.917, 6.693, 8.198], [1.223, 2.555, 6.982], [10.501, 4.289, 3.156], [10.348, 9.193, 10.129], [0.826, 8.432, 1.151], [0.15, 3.861, 9.096], [4.777, 9.306, 1.161], [10.321, 10.774, 1.667], [9.102, 5.734, 8.068], [10.381, 0.02, 6.855], [5.665, 7.613, 9.907], [5.057, 0.373, 6.051], [2.69, 5.22, 9.759], [6.865, 2.781, 2.012], [0.121, 5.988, 10.624], [5.274, 9.614, 8.241], [9.605, 6.998, 1.86], [6.441, 2.652, 4.912], [2.654, 0.269, 7.87], [6.652, 3.552, 7.802], [9.794, 8.237, 6.647], [6.614, 6.914, 1.448], [10.586, 8.813, 3.881], [9.675, 6.241, 5.141], [3.67, 10.668, 3.511], [2.486, 1.563, 5.131], [6.368, 0.196, 3.513], [9.641, 2.449, 0.86], [4.325, 2.371, 3.009], [7.462, 2.357, 9.95], [9.724, 1.671, 8.862], [2.4, 4.31, 4.411], [5.085, 8.645, 5.083], [9.313, 1.43, 3.58], [2.258, 5.119, 1.736], [2.618, 4.782, 6.986], [3.604, 2.094, 0.276], [7.103, 1.196, 7.35]]}}, "run_times": ["melt and quench on the learned potential PET-MAD-S 1.6 (with VASP's single points, to correct its pressure), 6 runs (100 atoms): 4,714 to 11,483 s each on 4 vCPUs (AMD EPYC, Intel Xeon).", "r²SCAN+rVV10 relaxation in VASP, 6 runs (100 atoms): 334 to 596 s each on 16 vCPUs (AMD EPYC).", "r²SCAN response to a field in VASP, 4 runs (100 atoms): 1,018 to 1,665 s each on 16 vCPUs (AMD EPYC, Intel Xeon).", "r²SCAN+rVV10 force constants in VASP, 4 runs (100 atoms): 538 to 1,005 s each on 16 vCPUs (AMD EPYC, Intel Xeon).", "r²SCAN+rVV10 elastic constants in VASP, 6 runs (100 atoms): 732 to 1,639 s each on 16 vCPUs (AMD EPYC, Intel Xeon).", "HSE06 levels in VASP, 4 runs (100 atoms): 161 to 260 s each on 16 vCPUs (AMD EPYC, Intel Xeon).", "r²SCAN+U levels in VASP, 4 runs (100 atoms): 128 to 161 s each on 4 vCPUs (AMD EPYC).", "r²SCAN+U optical spectrum in VASP, 4 runs (100 atoms): 471 to 675 s each on 16 vCPUs (AMD EPYC)."]}